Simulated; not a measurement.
{"formula": "KNaZnO2", "space_group": "C2/c", "property": "electric field gradients and quadrupole couplings", "method": {"name": "r²SCAN", "program": "dft", "known_error": "In our tests on 74 crystals, 83 quadrupole couplings of various elements lay typically 10% from the measured ones, and within 25% four times in five, though small ones can be far off."}, "notes": ["The gradients are for atoms at rest. Vzz is the tensor's principal value of largest size. A coupling is the size of eQVzz/h, for the isotope's tabulated quadrupole moment Q (Stone, IAEA, INDC(NDS)-0833, 2021).", "The remaining notes are on the crystal's structure and ground state.", "A measured crystal that otherwise matches it is reported with a distortion to a lower symmetry, which the calculated one lacks.", "The gap of an oxide of Zn, Cd, In or tetravalent Sn in r²SCAN is often half the real one."], "structure": {"cell": {"a": 6.986, "b": 9.611, "c": 5.514, "beta": 126.23}, "sites": [["K", "4e", 0, 0.1254, 0.25], ["Na", "4e", 0, 0.7711, 0.25], ["Zn", "4e", 0, 0.4901, 0.25], ["O", "8f", 0.181, 0.3925, 0.1326]], "relaxed_in": "r²SCAN", "starting_structure": "a measured one from the Crystallography Open Database"}, "values": {"sites": {"K": {"Vzz_1e21_V_per_m2": 2.73, "asymmetry": 0.7, "isotope": "39K", "quadrupole_coupling_size_MHz": 3.99, "highest_NQR_line_MHz": 2.15}, "Na": {"Vzz_1e21_V_per_m2": 1.71, "asymmetry": 0.49, "Vzz_axis": "at 77° to its shortest bond (to O)", "isotope": "23Na", "quadrupole_coupling_size_MHz": 4.29, "highest_NQR_line_MHz": 2.23}, "Zn": {"Vzz_1e21_V_per_m2": -5.75, "asymmetry": 0.21, "isotope": "67Zn", "quadrupole_coupling_size_MHz": 17.0, "highest_NQR_line_MHz": 5.05}, "O": {"Vzz_1e21_V_per_m2": -3.59, "asymmetry": 0.77, "isotope": "17O", "quadrupole_coupling_size_MHz": 2.22, "highest_NQR_line_MHz": 0.612}}}, "ground_state": {"method": "r²SCAN", "program": "dft", "energy_above_hull_meV_per_atom": 0, "magnetic_order": "none"}, "notes_on_the_results": {"notes": ["The remaining notes are on the crystal's structure and ground state.", "The crystal's relaxation began in space group P2_1/c with 20 atoms in the primitive cell, and ended within 0.03 Å of the higher symmetry of space group C2/c."]}, "run_times": {"this_property": ["r²SCAN single point with electric field gradients (10 atoms, 288 k-points): 12 s on 4 vCPUs (AMD EPYC)."]}}